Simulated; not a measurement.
{"subject": "A step of wet etching: the Si–Si bond of SiH₂(SiH₃)–SiH₃, attacked in water by HF, with no further water molecules", "context": "The cluster is a free molecule that stands for one site of silicon, with no lattice to hold it. The etchant is met in dilute HF. Clusters and etchants are crossed systematically, so this needn't be a workable etch, and one step's rate isn't a film's etch rate.", "cluster_smiles": "[SiH3][SiH2:1][SiH3:2]", "etchant_smiles": "[FH:3]", "numbered_atoms": "1 is the centre, 2 leaves it, and 3 or an atom like it attacks. Protons on N, O, S and halogens are free to move, so the names are of the starting forms.", "total_charge": 0, "method": {"search": "A learned potential (OrbMol-v2), with a correction for the solvent that we fitted to DFT, searched at random for the complexes, intermediates and saddles, with protons passing directly or by way of the other molecules. It kept only paths on which the named etchant breaks the named bond, though a water may bind the centre too, and which leave the cluster's other bonds whole. So an attack by another of the molecules, on another bond or on a capping group may be faster. Most of that search ran on a quicker network that we taught to copy the potential, which then refined the lowest. All structures are closed shells, so no path by way of radicals, or of the solid's own electrons and holes, was searched.", "structures_and_vibrations": "B3LYP-D4 in PySCF, in a C-PCM continuum of water with SMD's radii (but at least 2 Å for metals), then converged the lowest candidates, followed each saddle downhill to both its ends by relaxations in short steps, and gave the vibrations, by differences of its forces. Its basis is def2-SVP on H to F, and def2-TZVP on heavier atoms without the main groups' f functions, with diffuse functions on N, chalcogens and halogens. Every structure, vibration and energy here is from DFT or beyond. ", "energies": "Final energies are single points by PySCF, in the def2-TZVPD basis with density fitting, in SMD's continuum of water at 25 °C, with SMD18's radii for Br and I and at least 2 Å for each metal. Elements past Kr have def2's scalar-relativistic core potentials, and there is no other relativity, no spin–orbit coupling and no counterpoise correction. The second continuum is C-PCM, with 1.2 times the van der Waals radii (1.32 Å for H, and at least 2.4 Å for metals) and no surface tensions. The values in a vacuum are on the same structures. There most ions with two or more negative charges don't bind their last electrons, which only the basis holds in. CCSD(T) is a composite estimate of its basis limit in a vacuum, with ωB97M-V's solvation energy added: Hartree–Fock in quadruple zeta, MP2's correlation extrapolated from triple and quadruple zeta (both by PySCF), and Psi4's DLPNO-CCSD(T) less its local MP2 in triple zeta, with its normal cut-offs, but for a tight one on pairs and looser ones on triples. The bases are jun-cc-pV(n+d)Z for H, B to F and Al to Cl, cc-pwCVnZ for the d block, and aug-cc-pwCVnZ less its highest diffuse shell for the heavier p block, with core potentials from Cu on. The d block's outer cores and the heavier p block's d shells are correlated, and other cores are frozen. On 14 small reactions of ours, the local approximation was 0.014 eV (0.6% of their mean size) from canonical CCSD(T) on average, and at most 0.04 eV (3%), and bound every complex a little too weakly.", "charges_and_bond_orders": "Charges, Wiberg's bond orders (both in intrinsic atomic orbitals) and frontier levels are ωB97M-V's in SMD. Atoms are numbered by their lines in that point's own structure, and angles are in degrees.", "free_energies": "A free energy adds to each method's energy the zero-point and thermal terms of a rigid rotor and harmonic oscillator, with Grimme's free-rotor entropy for soft modes, at 1 mol/L. Each state is the lowest arrangement that was found for it, with no symmetry number or entropy of conformers, so values are for one bond. Changes of conformer and of hydrogen bonds, the moves of protons away from an intermediate's centre or within the reactants' and products' complexes, and a metal's uptake of water are all taken to be fast.", "barriers_and_rates": "The barrier is the largest rise in free energy along the path, from the separate reactants, their complex, or any intermediate that is reached before that rise's top. B3LYP-D4, with estimated thermal terms, judges which minima off the path are so reached. But where such a minimum seemed deep enough to raise the barrier, and its way in lay within about 30 kJ/mol of that top, ωB97M-V at 25 °C settles it for all methods. Every method's barrier is along the path that is lowest by ωB97M-V, which needn't be its own lowest. Rates are Eyring's, with no tunnelling or recrossing. The continuum is that of pure water at 25 °C at every temperature, which is a rough stand-in for a hot or concentrated bath, and its own entropy is counted in the energy. Bringing molecules together costs a gas's entropy here, so a barrier from the separate reactants probably grows too fast with temperature, by roughly 15 kJ/mol in 100 K, and these rates give no reliable activation energy."}, "known_errors": "These calculations missed their check against measurements, in every method. On 31 measured rates of molecules in water, ωB97M-V's barriers are 13 kJ/mol (17%) off on average, which is over a hundredfold in rate. It orders 49 of 53 clearly different pairs of molecules' rates rightly, but its differences are about as far off as the measured ones are large. Against 19 etch rates of Si, Ge and their compounds, each taken as one site's barrier, it's 27 kJ/mol (30%) off, and orders only 16 of 21 clear pairs rightly, so it doesn't predict selectivities. Its 22 activation energies are 30 kJ/mol (51%) too low on average. No molecule tested an oxidation, fluoride's attack on Si, or any bond of Si or Ge but Si–O, and nothing tested HfO₂, ZrO₂, a low-k film or any III–V compound but AlN. For Si–Si and Si–H bonds, ωB97M-V's barriers are 4 kJ/mol (5%) off on average against five etch rates of silicon, in baths with no oxidant. In our own tests, three new searches in place of the one, with an earlier and less thorough way of following them up, moved 102 barriers by 4 kJ/mol (6%) on average, 13 of them by over 10, and by at most 26. Converging and vibrating the structures again in a triple-zeta basis on every atom moved 21 smaller cases' barriers by 1.2 kJ/mol (1.4%) on average, and by at most 4. The forces leave out the grid's response. Adding it, on a finer grid, moved 34 structures' free energies by 0.3 kJ/mol on average (0.4% of a typical barrier), and by at most 3.", "separate_reactants": {"about": "The zero of every level is the cluster alone at 1 mol/L, and the etchant together with its waters at 1 mol/L, each in the continuum.", "cluster": {"centre": "Si2", "centre's_charge": 0.2, "centre's_neighbours": [{"atoms": "Si2–Si3", "group": "SiH₃, which leaves", "length_ang": 2.348, "bond_order": 1.01, "charge": 0.4}, {"atoms": "Si2–Si1", "group": "SiH₃", "length_ang": 2.347, "bond_order": 1.01, "charge": 0.4, "angle_from_the_leaving_atom": 111}, {"atoms": "Si2–H7", "group": "H", "length_ang": 1.489, "bond_order": 0.96, "charge": -0.11, "angle_from_the_leaving_atom": 110}, {"atoms": "Si2–H8", "group": "H", "length_ang": 1.489, "bond_order": 0.96, "charge": -0.11, "angle_from_the_leaving_atom": 110}], "highest_filled_eV": -9.796, "lowest_empty_eV": 1.121}, "etchant_with_its_waters": {"molecules": "HF", "highest_filled_eV": -14.328}}, "mechanism": "direct: no adduct of the new group was found to lie on the path", "lowest_path_found": [{"point": "the reactants' complex", "molecules": "Si₃H₈ + HF", "free_energy_at_25_C_kJ_per_mol": {"ωB97M-V": 19.0, "PBE0-D3(BJ)": 17.4, "r²SCAN-D4": 18.8, "LC-ωPBE-D3(BJ)": 19.5, "CCSD(T)": 19.4, "ωB97M-V in C-PCM": 22.2}, "energy_without_thermal_terms_by_ωB97M-V_kJ_per_mol": -5.5, "centre": "Si2", "centre's_charge": 0.2, "centre's_neighbours": [{"atoms": "Si2–Si3", "group": "SiH₃, which leaves", "length_ang": 2.347, "bond_order": 1.01, "charge": 0.41}, {"atoms": "Si2–Si1", "group": "SiH₃", "length_ang": 2.348, "bond_order": 1.01, "charge": 0.4, "angle_from_the_leaving_atom": 110}, {"atoms": "Si2–H8", "group": "H", "length_ang": 1.489, "bond_order": 0.96, "charge": -0.11, "angle_from_the_leaving_atom": 109}, {"atoms": "Si2–H9", "group": "H", "length_ang": 1.489, "bond_order": 0.96, "charge": -0.11, "angle_from_the_leaving_atom": 110}], "imaginary_modes_counted_as_real_per_cm": ["24i"]}, {"point": "saddle 1", "what": "Between the two ends of its descents, Si2–F4 forms, Si2–Si3 breaks and H13 moves from F4 to Si3.", "unstable_mode_per_cm": "956i", "that_mode_mostly_changes": ["F4–H13", "Si3–H13"], "free_energy_at_25_C_kJ_per_mol": {"ωB97M-V": 187.7, "PBE0-D3(BJ)": 188.5, "r²SCAN-D4": 174.6, "LC-ωPBE-D3(BJ)": 191.7, "CCSD(T)": 202.4, "ωB97M-V in C-PCM": 191.1}, "energy_without_thermal_terms_by_ωB97M-V_kJ_per_mol": 160.3, "centre": "Si2", "centre's_charge": 0.52, "centre's_neighbours": [{"atoms": "Si2–Si3", "group": "SiH₃, which leaves", "length_ang": 2.625, "bond_order": 0.41, "charge": 0.62}, {"atoms": "Si2–Si1", "group": "SiH₃", "length_ang": 2.338, "bond_order": 0.99, "charge": 0.45, "angle_from_the_leaving_atom": 118}, {"atoms": "Si2–F4", "group": "F", "length_ang": 2.448, "bond_order": 0.1, "charge": -0.76, "hydrogen_bonds_accepted": 0, "angle_from_the_leaving_atom": 74}, {"atoms": "Si2–H8", "group": "H", "length_ang": 1.491, "bond_order": 0.88, "charge": -0.14, "angle_from_the_leaving_atom": 77}, {"atoms": "Si2–H9", "group": "H", "length_ang": 1.475, "bond_order": 0.96, "charge": -0.09, "angle_from_the_leaving_atom": 112}, {"atoms": "Si2–H13", "group": "H", "length_ang": 1.701, "bond_order": 0.39, "charge": 0.1, "angle_from_the_leaving_atom": 40}], "other_changing_bonds": [{"atoms": "Si3–H13", "length_ang": 1.714, "bond_order": 0.42}, {"atoms": "F4–H13", "length_ang": 1.417, "bond_order": 0.14}]}, {"point": "the products' complex", "molecules": "Si₂H₅F + SiH₄", "free_energy_at_25_C_kJ_per_mol": {"ωB97M-V": -80.8, "PBE0-D3(BJ)": -58.5, "r²SCAN-D4": -72.1, "LC-ωPBE-D3(BJ)": -67.6, "CCSD(T)": -73.0, "ωB97M-V in C-PCM": -79.8}, "energy_without_thermal_terms_by_ωB97M-V_kJ_per_mol": -108.6, "centre": "Si2", "centre's_charge": 0.91, "centre's_neighbours": [{"atoms": "Si2–Si3", "group": "SiH₄, which leaves", "length_ang": 3.935, "bond_order": 0, "charge": 0.58}, {"atoms": "Si2–Si1", "group": "SiH₃", "length_ang": 2.353, "bond_order": 0.98, "charge": 0.36}, {"atoms": "Si2–F4", "group": "F", "length_ang": 1.642, "bond_order": 0.6, "charge": -0.6, "hydrogen_bonds_accepted": 0}, {"atoms": "Si2–H8", "group": "H", "length_ang": 1.482, "bond_order": 0.92, "charge": -0.16}, {"atoms": "Si2–H9", "group": "H", "length_ang": 1.481, "bond_order": 0.92, "charge": -0.16}]}], "barrier": {"at_25_C_kJ_per_mol": {"ωB97M-V": 187.7, "PBE0-D3(BJ)": 188.5, "r²SCAN-D4": 174.6, "LC-ωPBE-D3(BJ)": 191.7, "CCSD(T)": 202.4, "ωB97M-V in C-PCM": 191.1}, "range_over_the_methods_kJ_per_mol": 27.8, "that_range_as_percent_of_ωB97M-V's_barrier": 15, "by_ωB97M-V_it_runs": "from the separate reactants to saddle 1", "its_parts_by_ωB97M-V_kJ_per_mol": {"energy_in_a_vacuum": 179.2, "the_continuum": -18.9, "zero_point_energy": -1.9, "thermal_enthalpy": -2.0, "minus_T_times_entropy": 31.3}, "the_same_rise_by_the_structures'_B3LYP-D4_kJ_per_mol": 183.3}, "rates": [{"celsius": 25, "barrier_by_ωB97M-V_kJ_per_mol": 187.7, "log10_of_the_rate_per_second_with_1_mol_per_L_of_etchant": {"ωB97M-V": -20.1, "PBE0-D3(BJ)": -20.2, "r²SCAN-D4": -17.8, "LC-ωPBE-D3(BJ)": -20.8, "CCSD(T)": -22.7, "ωB97M-V in C-PCM": -20.7}, "log10_of_the_dilute_rate_constant_from_the_separate_reactants_by_ωB97M-V_L_per_mol_s": -20.1}, {"celsius": 80, "barrier_by_ωB97M-V_kJ_per_mol": 193.5, "log10_of_the_rate_per_second_with_1_mol_per_L_of_etchant": {"ωB97M-V": -15.8, "PBE0-D3(BJ)": -15.9, "r²SCAN-D4": -13.8, "LC-ωPBE-D3(BJ)": -16.3, "CCSD(T)": -17.9, "ωB97M-V in C-PCM": -16.3}}], "net_reaction": {"about": "That bond's reaction with the neutral reagent, between separate molecules in the continuum with no explicit water, each at 1 mol/L but for water, which is pure. Against eight measured equilibria, ωB97M-V's net reactions are 28 kJ/mol (109%) too favourable for the four in which HF replaces a borate's OH, and 6 (47%) off on average for the rest. Against the NBS tables (Wagman et al., J. Phys. Chem. Ref. Data 11, Suppl. 2, 1982), ωB97M-V in SMD hydrates a lone HF 14 kJ/mol (43%) too weakly, and a water 4 kJ/mol (16%) too strongly, which by itself makes the side with HF too high.", "smiles": "F + [SiH3][SiH2][SiH3] >> F[SiH2][SiH3] + [SiH4]", "free_energy_at_25_C_kJ_per_mol": {"ωB97M-V": -104.9, "PBE0-D3(BJ)": -81.4, "r²SCAN-D4": -97.3, "LC-ωPBE-D3(BJ)": -89.7, "CCSD(T)": -98.3, "ωB97M-V in C-PCM": -106.2}, "energy_without_thermal_terms_by_ωB97M-V_kJ_per_mol": -98.1}, "starts_in_the_search": 20948, "series": ["Si–SiH₃, with H or SiH₃ on the centre, in which what changes is the number of SiH₃ groups on the centre", "Si(SiH₃)–SiH₃, with H or OH on the centre, in which what changes is the number of OH groups on the centre", "Si(SiH₃)–SiH₃, with H or F on the centre, in which what changes is the number of F groups on the centre", "MH₂ with two M′H₃ groups, one of which leaves, in which what changes is the elements M and M′", "SiH₂(SiH₃)–SiH₃ with each etchant"], "structures_ang": {"the separate cluster": ["Si 0.111 -1.782 0.814", "Si -0.860 0.305 0.353", "Si 0.521 1.559 -1.073", "H 0.327 -2.533 -0.451", "H 1.427 -1.596 1.481", "H -0.759 -2.597 1.703", "H -2.189 0.105 -0.289", "H -1.071 1.049 1.626", "H -0.070 2.893 -1.359", "H 0.709 0.839 -2.360", "H 1.854 1.757 -0.445"], "the reactants' complex": ["Si 1.203 0.736 1.496", "Si -0.317 -0.961 0.929", "Si -0.396 -1.232 -1.400", "F -1.240 2.844 -1.473", "H 1.260 0.937 2.968", "H 0.795 2.015 0.859", "H 2.563 0.381 1.013", "H -1.675 -0.607 1.429", "H 0.094 -2.241 1.568", "H 0.937 -1.620 -1.931", "H -1.395 -2.252 -1.811", "H -0.779 0.063 -2.034", "H -1.050 1.937 -1.612"], "saddle 1": ["Si -0.797 -2.028 0.410", "Si -0.144 0.154 0.938", "Si 0.383 1.788 -1.047", "F 1.911 -0.692 -0.087", "H -0.785 -2.168 -1.066", "H -2.172 -2.270 0.917", "H 0.145 -2.983 1.036", "H -1.285 1.113 0.982", "H 0.715 0.415 2.108", "H 1.530 1.746 -1.980", "H 0.392 2.994 -0.197", "H -0.905 1.547 -1.726", "H 1.011 0.384 -0.289"], "the products' complex": ["Si -1.549 1.137 0.093", "Si -0.111 0.315 1.765", "Si 1.341 -1.198 -1.564", "F -0.340 1.242 3.100", "H -2.911 1.288 0.669", "H -1.608 0.192 -1.050", "H -1.070 2.459 -0.385", "H -0.427 -1.075 2.171", "H 1.327 0.434 1.433", "H 0.649 -1.634 -0.324", "H 2.730 -1.720 -1.558", "H 0.607 -1.724 -2.740", "H 1.363 0.284 -1.610"]}, "run_times": ["search by a learned potential (OrbMol-v2) plus a model of solvation, 2 runs (11 to 13 atoms): 46 to 792 s each on 16 vCPUs (AMD EPYC).", "convergence of saddles, with the descents to their ends, by B3LYP-D4 in C-PCM water, in PySCF (13 atoms): 316 s on 4 vCPUs (AMD EPYC).", "relaxation of the lowest candidates by B3LYP-D4 in C-PCM water, in PySCF, 6 runs (2 to 13 atoms): 12 to 169 s each on 4 vCPUs (AMD EPYC).", "vibrations by B3LYP-D4 in C-PCM water, in PySCF, 7 runs (2 to 13 atoms): 7 to 229 s each on 4 vCPUs (AMD EPYC).", "search by a learned potential (OrbMol-v2) plus a model of solvation, 3 runs (2 to 8 atoms): 11 to 25 s each on 4 vCPUs (AMD EPYC).", "def2-TZVPD single points in PySCF, in four functionals in SMD water, and in ωB97M-V also in C-PCM and a vacuum, 7 runs (2 to 13 atoms): 11 to 112 s each on 4 vCPUs (AMD EPYC)."]}